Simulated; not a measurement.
{"formula": "La3Co", "space_group": "P6_3/mcm", "property": "magnetic ground state among collinear orders", "method": {"name": "r²SCAN", "program": "dft", "known_error": "On metals of V to Ni other than oxides and halides in our tests, it told rightly whether a magnet has a net moment or is an antiferromagnet in 82 of 96, made strong magnets' net moments 14% too large on average, and gave moments to 13 of 22 that have no magnetic order. Its competing phases and elements may have used any of our builds. Put on one zero, their energies agreed within 0.13 meV per atom in nine of ten, but about one magnetic run in fifty ended in another state."}, "notes": ["The moments are spins alone, and a site's is that within a sphere whose radius is about 0.4 of its atom's shortest bond.", "r²SCAN puts the magnetic metals Cr, Fe and Co too low in energy beside many of their compounds, so one that has been made can seem unstable, most of all where that element is among its competing phases.", "Plain r²SCAN's moments in the antiferromagnetic metals that we tested were about right where the measured ones are large, but 1 to 2 μB too high where those are about 2 μB or less. Plain r²SCAN also gives moments, small or large, to many metals that have no magnetic order."], "caution": "Some of these results are doubtful; see the notes after them.", "structure": {"cell": {"a": 6.867, "c": 6.244}, "sites": [["La", "6g", 0.3335, 0, 0.25], ["Co", "2b", 0, 0, 0]], "relaxed_in": "r²SCAN", "starting_structure": "a calculated one from the Alexandria database"}, "values": {"magnetic_order": "antiferromagnetic", "kind_of_order_is_decided_in_this_method": true, "net_moment_μB_per_formula_unit": 0.0, "site_moments_μB": {"La": [0.05, -0.05], "Co": [0.59, -0.59]}, "list_of_orders": [{"order": "the ground state's order (spins opposed in 2/3 of the Co–Co pairs at 6.87 Å)", "energy_meV_per_magnetic_atom": -2.1}, {"order": "parallel spins on Co", "energy_meV_per_magnetic_atom": 0}, {"order": "no moments", "energy_meV_per_magnetic_atom": 7.6}]}, "ground_state": {"method": "r²SCAN", "program": "dft", "energy_above_hull_meV_per_atom": 69}, "notes_on_the_results": {"notes": ["By their coarse meshes of k-points, the list's energies can be several meV off.", "Another structure of this formula, one from the Materials Project in space group Pnma, lies 40 meV per atom below the crystal.", "Spins are parallel out to 6.24 Å, and opposed in 2/3 of the Co–Co pairs at 6.87 Å and in 2/3 at 7.54 Å. The spins form alternating (100) layers, 5.9 Å apart. DFT often gives a metal weak moments that the real one lacks, so this one's may not be real.", "This is the lowest state found from seven collinear starts. The list's distances and energies, per Co, are from rougher runs with fewer k-points, on the structure relaxed from parallel spins. With the full k-points, and relaxed only where that promised a gain, this state lies 4.2 meV per Co below the state whose large Co spins are parallel. Relaxing this order promised next to no gain, so its structure is the one to which the parallel start relaxed."]}}